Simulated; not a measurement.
{"formula": "MnFeOTe", "space_group": "P2_1/m", "property": "lattice thermal conductivity", "of": {"temperature_K": 300}, "method": {"name": "the phonons' Boltzmann equation with three-phonon, four-phonon and isotope scattering but none by electrons or spins, and wave-like tunnelling between branches, on forces from r²SCAN", "program": "The DFT code, phono3py 4.13 and FourPhonon 1.3, with our own scripts for the force constants", "known_error": "In our test on six metals, against the lattice's part in published calculations that have the electrons' scattering, three came within 15% and three were about 2 to 4 times too high, and four carbides and nitrides that we checked for their high values were 4 to 9 times too high."}, "notes": ["The crystal is taken as perfectly ordered, and any mixing of its elements on one kind of site, as in a solid solution, would usually lower the conductivity, and greatly if their masses differ widely.", "The conductivity is a mean over directions, for the perfect lattice as it is at 0 K, whether or not that survives to this temperature.", "The force constants were fitted to the forces in 178 randomly displaced supercells, without the long-range forces of Born charges, which need a gap.", "The forces are those of the ferrimagnetic state that was calculated, at 0 K. Heat that the spins carry is left out, and so is their scattering of phonons. That scattering would lower the lattice's part, above all where the spins are disordered.", "In r²SCAN the crystal has no gap, or one of under 0.1 eV. Heat that electrons carry, which is most of a good metal's, is left out, and so is their scattering of phonons. In our test, InAs, InSb and black phosphorus, whose calculated gaps are under 0.1 eV, came within 13% of their measured conductivities. Cu, TiC and θ-TaN came within 15% of the lattice's part in published calculations that have that scattering, but W was 4 times as high. Al was about 2 to 3.5 times as high as published even without it. TiN, HfN, TaC and NbC, which were checked for their high values, were 4 to 9 times as high as published lattice parts.", "The strongest bonds set the cubic forces' share, which says little of a loosely held atom.", "The carriers' medians are weighted by the heat that each mode carries, and that of the free path needn't be the product of the other two. These medians follow whichever modes still carry the heat, so more scattering can raise them.", "The carriers' speed along a direction is only its part that way, and the figures that name no direction are of the mean.", "Branches are counted from the lowest at each wavevector.", "The phonons' mesh has 1,215 wavevectors, and a listed mode's share of the heat is that of all its equivalent wavevectors together. The modes nearest Γ also stand for the longer waves that the mesh misses, so their shares, and those of the lowest frequencies, depend on the mesh.", "Tunnelling between branches is in the conductivity, and is left out of the shares of the heat and of the medians.", "The heat capacity and the diffusivity too are the vibrations' alone.", "The supercells' electrons are smeared by 0.2 eV, which weakens any anomaly that comes from the Fermi surface.", "Wavevectors q are in the reciprocal axes of the conventional cell.", "The values leave out spin–orbit coupling.", "The remaining notes are on the crystal's structure and ground state.", "r²SCAN can give a metal moments that are too large, or that the real one lacks, and can choose the wrong order.", "r²SCAN puts the magnetic metals Cr, Fe and Co too low in energy beside many of their compounds, so this crystal's energy above the hull may be too high."], "caution": "The crystal's structure or ground state is in some doubt; see the notes after the results.", "structure": {"cell": {"a": 6.141, "b": 3.906, "c": 7.015, "beta": 115.27}, "sites": [["Mn", "2e", 0.0414, 0.25, 0.1783], ["Fe", "2e", 0.5801, 0.25, 0.6313], ["O", "2e", 0.9008, 0.25, 0.8481], ["Te", "2e", 0.6506, 0.25, 0.2846]], "relaxed_in": "r²SCAN", "starting_structure": "a calculated one from the Open Quantum Materials Database"}, "values": {"conductivity_W_per_m_K": 2.9, "conductivity_by_axis_W_per_m_K": {"a": 2.1, "b": 4.7, "c": 1.7}, "principal_conductivities_W_per_m_K": [1.6, 2.3, 4.7], "isotopically_pure_conductivity_W_per_m_K": 2.9, "conductivity_in_100_nm_grains_W_per_m_K": 2.1, "conductivity_by_axis_within_one_100_nm_grain_W_per_m_K": {"a": 1.3, "b": 3.7, "c": 1.1}, "frequency_below_which_heat_is_carried_in_100_nm_grains_cm-1": {"50%": 49, "90%": 225}, "percent_of_heat_by_the_lowest_three_branches_in_100_nm_grains": 57, "lattice_thermal_diffusivity_mm2_per_s": 1.5, "isochoric_heat_capacity_MJ_per_m3_K": 1.94, "heat_carriers": {"median_free_path_nm": 19, "median_speed_km_per_s": 1.8, "median_lifetime_ps": 12, "percent_of_heat_capacity_that_carries_half_the_heat": 1.6}, "heat_carriers_along_the_best_direction": {"median_speed_km_per_s": 1.6, "median_lifetime_ps": 6.1, "percent_of_heat_capacity_that_carries_half_the_heat": 2.7}, "heat_carriers_along_the_worst_direction": {"median_speed_km_per_s": 1.1, "median_lifetime_ps": 21, "percent_of_heat_capacity_that_carries_half_the_heat": 0.33}, "frequency_below_which_heat_is_carried_cm-1": {"50%": 37, "90%": 178}, "percent_of_heat_by_frequency_cm-1": {"0 to 25": 29, "25 to 50": 34, "50 to 75": 13, "75 to 100": 6, "100 to 125": 5, "125 to 150": 2, "150 to 175": 2, "175 to 200": 2, "200 to 225": 1, "225 to 250": 2, "over 250": 5}, "percent_of_heat_by_branch": {"1": 23, "2": 24, "3": 22, "4": 8, "5": 3, "6": 2, "7 to 24": 18}, "modes_that_carry_the_most_heat": [{"branch": 3, "at": "q = (1/9, 0, 0)", "equivalent_wavevectors": 2, "frequency_cm-1": 21, "speed_km_per_s": 3.1, "lifetime_ps": 78, "percent_of_heat": 2.3}, {"branch": 3, "at": "q = (1/9, 1/15, 0)", "equivalent_wavevectors": 4, "frequency_cm-1": 37, "speed_km_per_s": 3.9, "lifetime_ps": 26, "percent_of_heat": 2.0}, {"branch": 2, "at": "q = (0, 1/15, 0)", "equivalent_wavevectors": 2, "frequency_cm-1": 14, "speed_km_per_s": 2.4, "lifetime_ps": 110, "percent_of_heat": 1.9}, {"branch": 3, "at": "q = (0, 1/15, 0)", "equivalent_wavevectors": 2, "frequency_cm-1": 27, "speed_km_per_s": 4.4, "lifetime_ps": 32, "percent_of_heat": 1.9}, {"branch": 3, "at": "q = (1/9, 1/15, −1/9)", "equivalent_wavevectors": 4, "frequency_cm-1": 35, "speed_km_per_s": 3.9, "lifetime_ps": 22, "percent_of_heat": 1.7}, {"branch": 3, "at": "q = (0, 1/15, 1/9)", "equivalent_wavevectors": 4, "frequency_cm-1": 32, "speed_km_per_s": 3.9, "lifetime_ps": 22, "percent_of_heat": 1.7}, {"branch": 1, "at": "q = (0, 1/15, 0)", "equivalent_wavevectors": 2, "frequency_cm-1": 11, "speed_km_per_s": 1.9, "lifetime_ps": 150, "percent_of_heat": 1.6}, {"branch": 3, "at": "q = (0, 0, 1/9)", "equivalent_wavevectors": 2, "frequency_cm-1": 17, "speed_km_per_s": 2.9, "lifetime_ps": 66, "percent_of_heat": 1.6}], "heat_capacity_weighted_anharmonic_linewidth_percent_of_frequency": 2.9, "cubic_forces_at_classical_thermal_displacements_percent_of_harmonic": 21, "four_phonon_percent_of_heat_carrying_phonons_scattering": 12, "tunnelling_percent_of_conductivity": 5}, "ground_state": {"method": "r²SCAN", "program": "dft", "energy_above_hull_meV_per_atom": 89, "magnetic_order": "ferrimagnetic"}, "notes_on_the_results": {"notes": ["The direction of the lowest principal value lies 10° from c.", "The conductivity would be 15% higher without four-phonon scattering, and 1% lower in the relaxation-time approximation.", "Our own correction for the longest sound waves, which phono3py's mesh samples poorly, gives 11% of the conductivity.", "The grains' walls are taken to scatter every phonon. The conductivity in grains includes 0.13 W/(m K) of tunnelling, which was calculated again with the walls' scattering added to the modes' widths. The values by axis within one grain include tunnelling.", "Tunnelling isn't calculated again for the mean values without four-phonon scattering and with one isotope of each element, but is held at 0.13 W/(m K).", "By the fitted force constants, the lowest optical mode at Γ is 46 cm⁻¹, with 70% of its kinetic energy on Te and 19% on Mn; and the lowest mode of the waves that double the cell, at q = (0, 0, 1/2), is 27 cm⁻¹, moving the atoms mostly along a, with 51% of its kinetic energy on Te, 22% on Mn and 22% on Fe. Under 40 cm⁻¹ the fit can be off by tens of cm⁻¹, and can hide a weak instability. A mode can be low because its atoms are heavy, so these shares needn't show which atom is held most loosely.", "A separate calculation of its harmonic spectrum, by frozen waves, found no imaginary mode at its own wavevectors.", "The remaining notes are on the crystal's structure and ground state.", "The crystal's relaxation moved far from the starting structure.", "The crystal's relaxation began in space group P4/nmm with 8 atoms in the primitive cell, and didn't keep that symmetry.", "Against the structure on which the magnetic orders were first compared, the lowest one's relaxation strains the crystal by up to 28.4% and shifts atoms by up to 1.72 Å."]}, "run_times": {"this_property": ["Drawing of randomly displaced supercells: 1 s on 4 vCPUs (Intel Xeon).", "r²SCAN single point, 182 runs (spin-polarised): from 24 s (24 atoms, 36 k-points) to 2.6 min (40 atoms, 42 k-points) on 16 vCPUs, summing to 2.5 h.", "phono3py and FourPhonon, phonon Boltzmann transport with three-phonon scattering and randomly sampled four-phonon processes, after a fit of force constants to given forces (8 atoms, 1,215 three-phonon q-points): 5.6 min on 16 vCPUs (Intel Xeon).", "Together these used 41 vCPU-hours."]}}